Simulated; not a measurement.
{"formula": "Cs2CePmS4", "space_group": "P2/m", "property": "effective masses", "method": {"name": "r²SCAN+rVV10 without spin–orbit coupling or phonons, as the bare bands' conductivity masses, averaged over each edge's carriers at 300 K", "program": "Our DFT code and BoltzTraP2 26.3.1", "known_error": "We have no test on magnets or on bands as narrow as its holes', whose masses depend strongly on the functional, and whose real carriers often hop as small polarons."}, "notes": ["A carrier's mass is the harmonic mean over directions.", "The distance to the next band is the least at one k-point, among the states within 0.1 eV of the edge.", "A density-of-states mass is that of one band with both spins which would hold as many carriers.", "Real 4f levels, which are left out, can lie within the gap, and then take the place of a band edge.", "The moments are held in their order, which a real crystal may have lost at 300 K. Another order, even of nearly the same energy, can halve or double a heavy mass.", "Values are capped at 50 mₑ. A heavier mass is only rough, and the interpolation's noise can make it far too light.", "Coordinates of k are in the reciprocal axes of the conventional cell.", "The remaining notes are on the crystal's structure and ground state.", "Pm is calculated as trivalent, with its 4f electrons held in the core, so their moment and levels are left out. Its PAW file is pslibrary's, regenerated with an added f projector that was set by agreement with VASP.", "r²SCAN leaves the 4f electron of trivalent Ce at the Fermi level, which can make an insulator a metal. A partly filled 4f shell has several states in r²SCAN, and a calculation can end in one that is up to 0.1 eV per atom above the lowest.", "Beside the open 4f shell of trivalent Ce, Eu or Yb, the gap in r²SCAN+rVV10 usually opens at the 4f levels, and was 4 to 8 times too narrow in our tests on five oxides.", "r²SCAN+rVV10 can choose the wrong magnetic order, or give one to a crystal that really has none."], "caution": "Some of these results are doubtful; see the notes after them.", "values": {"electron_mass_mₑ": 0.6, "electron_masses_by_direction_mₑ": {"along b": 0.57, "at 7° from a": 0.59, "at 7° from the normal to the ab plane": 0.65}, "electron_density_of_states_mass_mₑ": 0.74, "effective_density_of_conduction_states_at_300_K_per_cm3": 1.6e+19, "conduction_bottom_at": "zone-boundary point k = (0.5, 0.5, −0.5)", "distance_to_the_next_conduction_band_of_its_spin_eV": 0.01, "distance_to_the_conduction_bottom_of_the_other_spin_eV": 0.05, "hole_mass_mₑ": "over 50", "hole_masses_by_direction_mₑ": {"along b": 22, "along [101]": "over 50", "at 9° from [10−1]": "over 50"}, "hole_density_of_states_mass_mₑ": 14, "effective_density_of_valence_states_at_300_K_per_cm3": 1.2e+21, "valence_top_at": "zone-boundary point k = (0.5, 0.5, −0.5)", "distance_to_the_next_valence_band_of_its_spin_eV": 1.93, "distance_to_the_valence_top_of_the_other_spin_eV": 1.99}, "structure": {"cell": {"a": 7.303, "b": 4.216, "c": 8.394, "beta": 106.84}, "sites": [["Cs", "1a", 0, 0, 0], ["Cs", "1e", 0.5, 0.5, 0], ["Ce", "1f", 0, 0.5, 0.5], ["Pm", "1g", 0.5, 0, 0.5], ["S", "2m", 0.2323, 0, 0.6878], ["S", "2n", 0.2737, 0.5, 0.3126]], "relaxed_in": "r²SCAN+rVV10", "starting_structure": "a calculated one from the Alexandria database"}, "ground_state": {"method": "r²SCAN+rVV10", "program": "our DFT code", "energy_above_hull_meV_per_atom": 3, "magnetic_order_without_the_4f_moments_of_Pm": "ferromagnetic", "kind_of_order_is_decided_in_this_method": false}, "notes_on_the_results": {"notes": ["Holes, whose edge lies at the zone-boundary point k = (0.5, 0.5, −0.5): 21.6 mₑ along b, 760 along [101] and 1400 at 9° from [10−1], with a harmonic mean of 62. Their density-of-states mass, that of one band with both spins which would hold as many carriers as all their valleys do, is 13.5 mₑ. At the edge's own wavevector, the next band of its spin lies 2.26 eV lower. Among the states within 0.1 eV of the edge, that vertical distance falls to about 1.93 eV. The other spin's edge lies about 1.99 eV lower.", "The gap of these bands, 0.55 eV, is well under HSE06's, 2.74, so their edges may be other states than the real ones, or have other shapes.", "The conduction band may be cerium's 4f, which r²SCAN misplaces.", "The remaining notes are on the crystal's structure and ground state.", "The magnetic order is undecided, since the lowest states are too close to rank with confidence.", "The gap depends on the order: in r²SCAN+rVV10 and on the same k-points, another state, with opposed spins and no net moment, has a gap that is 0.06 eV wider."]}, "run_times": {"this_property": ["Our DFT code, r²SCAN+rVV10 single point with band energies, 7 runs (8 atoms, 160 k-points, spin-polarised): from 39 s (bands at 261 k-points) to 1.7 min (bands at 320 k-points) on 16 vCPUs (Intel Xeon), summing to 7.8 min.", "BoltzTraP2, band interpolation and Boltzmann transport (8 atoms, 7 bands, 708 irreducible k-points): 29 s on 4 vCPUs (Intel Xeon).", "Together these used 2.1 vCPU-hours."]}}